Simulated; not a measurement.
{"formula": "Li3Co(CO3)(PO4)", "space_group": "P2_1/m", "property": "orbital make-up of the electronic states", "method": {"name": "r²SCAN+U (U = 2.3 eV on Co), with Löwdin's projections of the states", "program": "our DFT code", "known_error": "In our tests on eleven compounds of Cr to Ni, VASP's U, which acts on other orbitals than our DFT code's, gave the d states 1 to 9 points more of the valence edge, in one made the lowest empty state another band's, and moved the d states' centre up by up to 0.4 eV and the anion's p down by up to 0.6 in the five where those were compared, while another choice of orbitals often changes a share by 10 to 60% of itself."}, "notes": ["Our DFT code projects the states on free atoms' orbitals, made orthogonal by Löwdin's method, and our own script averages over energy, so counts and shares are approximate.", "A shell's centre is the mean energy of the middle 80% of its filled states, over all its element's atoms, and its marks are the means around their 10% and 90% points. Its count includes its share of the bonds, so a formally empty shell has one too.", "What a shell has below the lowest energy that is counted, as in the 2s bands of N, O and F, is left out, so its count can be short.", "Energies are from the valence-band top, and states are counted down to −12 eV. A shell may have gaps between its marks, so its centre is a mean and needn't be a level. Weight in a distant band can pull a mark far out, and the centre too.", "The U lowers the filled states of the shell that it acts on and raises the empty ones, so these figures depend on its size.", "The shares of the highest filled and the lowest empty state are means over any states that are degenerate with them. Those within 0.3 eV can differ, since a flatter band nearby can outweigh that state.", "The rest of the states lies in shells that aren't named, such as most elements' outer s, or in no orbital, as between the atoms. Most metals' empty p shells aren't projected on, so their neighbours' counts and shares take in part of that weight.", "The remaining notes are on the crystal's structure and ground state.", "In our tests on oxides, the gap in r²SCAN with a U missed measured ones by 0.5 eV on average, and was about as often too wide as too narrow.", "r²SCAN+U can choose the wrong magnetic order, or give one to a crystal that really has none."], "caution": "The crystal's structure or ground state is in some doubt; see the notes after the results.", "structure": {"cell": {"a": 4.926, "b": 6.35, "c": 8.402, "beta": 96.49}, "sites": [["Li", "2e", 0.2004, 0.25, 0.1036], ["Li", "4f", 0.2669, 0.5153, 0.7269], ["Co", "2e", 0.784, 0.25, 0.6688], ["C", "2e", 0.6706, 0.25, 0.9599], ["P", "2e", 0.2649, 0.25, 0.4095], ["O", "2e", 0.1614, 0.25, 0.5734], ["O", "2e", 0.4872, 0.25, 0.8361], ["O", "2e", 0.5817, 0.25, 0.4322], ["O", "2e", 0.5996, 0.25, 0.1023], ["O", "2e", 0.9207, 0.25, 0.933], ["O", "4f", 0.1585, 0.062, 0.3031]], "relaxed_in": "r²SCAN+U (U = 2.3 eV on Co)", "starting_structure": "a calculated one from the Materials Project"}, "values": {"filled_shells": {"Co 3d": {"electrons_per_atom": 7.2, "centre_eV": -2.15, "lower_mark_eV": -5.1, "upper_mark_eV": -0.1}, "C 2p": {"electrons_per_atom": 1.4, "centre_eV": -6.34, "lower_mark_eV": -6.9, "upper_mark_eV": -5.3}, "P 3p": {"electrons_per_atom": 1.1, "centre_eV": -5.78, "lower_mark_eV": -6.8, "upper_mark_eV": -3.4}, "O 2p": {"electrons_per_atom": 5.0, "centre_eV": -3.55, "lower_mark_eV": -7.1, "upper_mark_eV": -1.1}}, "shares_within_0.3_eV_of_the_valence_band_top_percent": {"Co 3d": 58, "O 2p": 40, "the rest": 2}, "shares_within_0.3_eV_of_the_conduction_band_bottom_percent": {"Co 3d": 94, "O 2p": 3, "the rest": 2}, "shares_of_the_highest_filled_state_percent": {"Co 3d": 75, "O 2p": 23, "the rest": 1}, "shares_of_the_lowest_empty_state_percent": {"Co 3d": 94, "O 2p": 3, "the rest": 2}}, "ground_state": {"method": "r²SCAN+U", "program": "our DFT code", "energy_above_hull_meV_per_atom": 52, "magnetic_order": "antiferromagnetic"}, "notes_on_the_results": {"notes": ["The remaining notes are on the crystal's structure and ground state.", "The electrons with a U may settle in several states, and this is the lowest that a search found in this cell."]}, "run_times": {"this_property": ["Our DFT code, r²SCAN+U single point with density of states (52 atoms, 45 k-points, 432-point k-mesh for the density of states, spin-polarised): 13 min on 16 vCPUs (Intel Xeon)."]}}